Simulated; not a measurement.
{"formula": "Mn2CrO6", "space_group": "P-31m", "property": "relaxed structure and formation energy", "method": {"name": "r²SCAN+U (U = 1.7 eV on Mn and 1 eV on Cr)", "program": "dft", "known_error": "On oxides and halides with a U in our tests, it missed measured formation enthalpies by 0.03 eV per atom and volumes by 1% on average. Its competing phases and elements may have used any of our builds. Put on one zero, their energies agreed within 0.13 meV per atom in nine of ten, but about one magnetic run in fifty ended in another state."}, "notes": ["A learned potential took the relaxation's first steps, and DFT finished it. No distortion of lower symmetry was looked for, except any that an order of spins or orbitals brings, so the crystal may be unstable against one.", "The hull is built from a list of measured and predicted phases of these elements, in the same method. Most of those were relaxed by a learned potential and then loosely by DFT, which in a few left the potential's cell as it was.", "The energies of the metals with a U, and of O₂, F₂ and Cl₂, each have a shift that is fitted to measured formation enthalpies.", "The states at the Fermi level are averaged over about 0.1 eV.", "The formation energy is relative to Mn's fitted energy, Cr's fitted energy and O₂'s fitted energy.", "r²SCAN+U can choose the wrong magnetic order, or give one to a crystal that really has none."], "caution": "Some of these results are doubtful; see the notes after them.", "values": {"formation_energy_eV_per_atom": -1.853, "energy_above_hull_meV_per_atom": 63, "band_gap_eV": 0.0, "states_at_fermi_level_per_eV_per_atom": 0.25, "unenhanced_sommerfeld_coefficient_mJ_per_K2_per_mol_of_atoms": 0.59, "density_g_per_cm3": 5.15, "volume_Å3_per_atom": 9.23, "magnetic_order": "ferrimagnetic", "kind_of_order_is_decided_in_this_method": false, "net_moment_μB_per_formula_unit": 2.0, "dimensions_of_bonding": 3, "is_polar": false, "nearest_neighbours_Å": {"Mn–O": 1.88, "Cr–O": 1.94}, "neighbours": {"Mn": "6 O at 1.88 Å [MnO₆ octahedron, angles 86 to 93°]", "Cr": "6 O at 1.94 Å [CrO₆ octahedron]", "O": "2 Mn at 1.88 Å and 1 Cr at 1.94 Å"}, "shortest_distances_of_other_pairs_Å": {"Mn–Mn": 2.76, "Mn–Cr": 3.47}, "lowest_mixture_of_other_formulas": [{"formula": "MnO2", "space_group": "P4_2/mnm", "share_of_atoms": 0.667, "formation_energy_eV_per_atom": -1.836, "structure_is_from": "the Materials Project"}, {"formula": "CrO2", "space_group": "P4_2/mnm", "share_of_atoms": 0.333, "formation_energy_eV_per_atom": -2.077, "structure_is_from": "the Materials Project"}], "energy_above_that_mixture_meV_per_atom": 63}, "structure": {"cell": {"a": 4.772, "c": 4.212}, "sites": [["Mn", "2c", "1/3", "2/3", 0], ["Cr", "1b", 0, 0, 0.5], ["O", "6k", 0.3379, 0, 0.2424]], "relaxed_in": "r²SCAN+U (U = 1.7 eV on Mn and 1 eV on Cr)", "before_relaxation": {"source": "a calculated one from the Open Quantum Materials Database", "space_group": "P-31m", "cell": {"a": 4.854, "c": 4.195}, "sites": [["Mn", "2c", "1/3", "2/3", 0], ["Cr", "1b", 0, 0, 0.5], ["O", "6k", 0.3432, 0, 0.2455]]}}, "notes_on_the_results": {"notes": ["Through its 6 O, Mn shares edges with 3 Mn, and corners with 6 Cr. Through its 6 O, Cr shares corners with 12 Mn.", "Learned potentials relaxed some other structures of this formula and put them higher, and DFT didn't calculate them. The nearest are in space groups C2/m and Cmce, and are estimated to lie about 60 and 60 meV per atom higher.", "The relaxed crystal is itself among the listed phases, one from OQMD.", "The magnetic order is undecided, since the lowest states are too close to rank with confidence.", "The Cr ions lie on a symmetry axis and, by a rough count from the net moment, may have their d level partly filled, and no run started from a Jahn–Teller distortion that alternates from ion to ion. So r²SCAN+U could have missed a gap that needs such a distortion, or an order of the orbitals or charges.", "Occupations of the d shells' natural orbitals, out of 1 for each spin, with U = 1 eV on Cr and 1.7 eV on Mn: Mn, majority 0.99 × 3, 0.47 × 2 and minority 0.33 × 2, 0.15, 0.14 × 2; Cr, majority 0.92 × 2, 0.78, 0.34 × 2 and minority 0.27 × 2, 0.13, 0.10 × 2.", "The electrons with a U may settle in several states, and this is the lowest that a search found in this cell.", "It has no gap, as the valence and conduction bands overlap, by at least 0.51 eV.", "The crystal comes out as a metal with its U, which suits insulators: a U favours moments, and an order of charges or orbitals that would open a gap can be missed."]}, "run_times": {"relaxation_and_ground_state": ["The learned potential PET-OMat, first guess at the structure, which DFT may not use (9 atoms): 12 s on 4 vCPUs (AMD EPYC).", "r²SCAN+U single point, 25 runs: from 5 s (9 atoms, 80 k-points, spin-polarised, light settings) to 29 s (9 atoms, 150 k-points, spin-polarised) on 4 vCPUs (AMD EPYC), summing to 5.8 min.", "r²SCAN+U single point, 12 runs (spin-polarised): from 9 s (18 atoms, 196 k-points, light settings) to 28 s (36 atoms, 96 k-points, light settings) on 16 vCPUs (AMD EPYC), summing to 3.0 min.", "r²SCAN+U search for the lowest filling of the orbitals, 2 runs (9 atoms, 36 k-points, spin-polarised, light settings): 8 to 10 s each on 4 vCPUs (AMD EPYC).", "r²SCAN+U relaxation, 3 runs (spin-polarised): from 14 s (9 atoms, 576 k-points, 5 steps) to 35 s (18 atoms, 240 k-points, 7 steps) on 16 vCPUs (AMD EPYC), summing to 66 s.", "r²SCAN+U single point with band energies, 6 runs (9 atoms, 1,200 k-points, spin-polarised): from 13 s (bands at 12 k-points) to 34 s (bands at 937 k-points) on 16 vCPUs (AMD EPYC), summing to 1.8 min.", "Together these used 2.0 vCPU-hours."]}}